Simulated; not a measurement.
{"formula": "Ac2OsO6", "space_group": "P2_1/c", "property": "altermagnetism and spin splitting", "method": {"name": "r²SCAN", "program": "dft", "known_error": "Its classing of a given order agreed with a second analysis for all 137 antiferromagnets in our tests, and r²SCAN overstated the largest splitting by 40% in the one metal that we set against photoemission (Yang et al., arXiv:2405.12575)."}, "notes": ["These values belong to the calculated collinear order, which may well not be the real one, and another order would have others.", "In the calculated order, spins are opposed in all of the Os–Os pairs at 5.61 Å and in none at 5.67 Å. The real crystal's pattern can be another.", "The remaining notes are on the crystal's structure and ground state.", "The magnetic orders were compared without spin–orbit coupling, which is strong on Os, and can change which is lowest.", "r²SCAN can choose the wrong magnetic order, or give one to a crystal that really has none."], "caution": "Some of these results are doubtful; see the notes after them.", "structure": {"cell": {"a": 5.666, "b": 6.532, "c": 9.118, "beta": 122}, "sites": [["Ac", "4e", 0.2865, 0.0909, 0.7469], ["Os", "2a", 0, 0, 0], ["O", "4e", 0.1165, 0.0449, 0.234], ["O", "4e", 0.1886, 0.7416, 0.0603], ["O", "4e", 0.3385, 0.1452, 0.0457]], "relaxed_in": "r²SCAN", "starting_structure": "a calculated one from the Alexandria database"}, "values": {"is_altermagnet": true, "largest_spin_moment_within_a_sphere_μB": 0.81, "wave_type": "d", "mean_splitting_in_the_top_1_eV_of_filled_states_eV": 0.015, "mean_splitting_in_the_bottom_1_eV_of_empty_states_eV": 0.009, "largest_splitting_in_those_filled_states_eV": 0.052, "is_clearly_below_other_sorts_of_order": false, "best_other_order_less_best_altermagnet_meV_per_magnetic_atom": null}, "ground_state": {"method": "r²SCAN", "program": "dft", "energy_above_hull_meV_per_atom": 6, "magnetic_order": "antiferromagnetic"}, "notes_on_the_results": {"notes": ["It is an altermagnet, of d-wave type. No translation or inversion takes one spin's atoms to the other's, but a twofold screw rotation does. So the two spins' bands are split, with a sign that changes across two surfaces through Γ. Of the orders that were searched, the best that isn't an altermagnet came out no higher than it. That compares the best order of each sort on the structure and k-points of the search's rougher runs, and so leaves out what each gains by relaxing. An order that alternates from cell to cell is no altermagnet. For each of the 7 distinct ways to double the cell, the one that is most like this order was also run, with no atom moved from this order's own relaxed structure. The lowest of those, which alternates across the (100) planes, lies within 1 meV per Os of it, which is too close to rank.", "The splittings leave out spin–orbit coupling, and are between each band and the same band of the other spin at its k-point. A mean splitting is over a mesh of 251 k-points that is skewed to keep off the planes where symmetry allows no splitting. The largest splitting found in the top 1 eV of the filled states is 0.052 eV, between −0.11 and −0.06 eV from the valence top, at a point near k = (0.5, 0.25, −0.17). Bands are paired in order of energy, which understates a splitting where they cross. Here k is in the reciprocal axes of the conventional cell. Spin–orbit coupling can quench or turn the moments of Os, so the real order is unsure.", "The remaining notes are on the crystal's structure and ground state.", "Without a U, the gap in r²SCAN of a compound with moments on an open d shell can be several times too narrow."]}, "run_times": {"this_property": ["r²SCAN single point with band energies (18 atoms, 126 k-points, bands at 125 k-points, spin-polarised): 2.1 min on 16 vCPUs (Intel Xeon).", "r²SCAN single point, 8 runs (spin-polarised): from 35 s to 2.7 min (both of those: 36 atoms, 48 k-points) on 16 vCPUs, summing to 13 min.", "Together these used 3.9 vCPU-hours."]}}